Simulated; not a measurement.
{"formula": "C3H7NO2", "space_group": "P2_12_12_1", "property": "band gap", "method": {"name": "HSE06, without phonons or spin–orbit coupling, but for the values that name the coupling", "program": "dft", "known_error": "In our tests on crystals of molecules or rare-gas atoms, HSE06's gap was 2 to 4.6 eV narrower than our G₀W₀'s and 3.8 narrower than one measured band gap, though 0.3 above one edge of absorption."}, "notes": ["Coordinates of k are in the reciprocal axes of the conventional cell."], "caution": "The crystal's structure or ground state is in some doubt; see the notes after the results.", "values": {"band_gap_eV": 7.03, "gap_type": "indirect, but nearly direct", "valence_top_at": "zone-boundary point k = (0, 0.5, 0)", "conduction_bottom_at": "Γ", "least_direct_gap_eV": 7.05, "least_direct_gap_at": "Γ", "band_gap_with_spin_orbit_eV": 7.03}, "structure": {"cell": {"a": 6.135, "b": 7.872, "c": 8.65}, "sites": [["C", "4a", 0.0425, 0.096, 0.0967], ["C", "4a", 0.2341, 0.4677, 0.5746], ["C", "4a", 0.1912, 0.0553, 0.2327], ["H", "4a", 0.0766, 0.3481, 0.396], ["H", "4a", 0.0943, 0.6736, 0.3645], ["H", "4a", 0.0849, 0.889, 0.9497], ["H", "4a", 0.1319, 0.1675, 0.0091], ["H", "4a", 0.1997, 0.5682, 0.6579], ["H", "4a", 0.27, 0.3487, 0.6333], ["H", "4a", 0.1298, 0.4963, 0.0004], ["O", "4a", 0.2414, 0.1814, 0.3173], ["O", "4a", 0.2527, 0.9063, 0.2515], ["N", "4a", 0.0385, 0.4395, 0.4781]], "relaxed_in": "r²SCAN+rVV10", "starting_structure": "a measured one, of the deuterated compound, from the Crystallography Open Database"}, "ground_state": {"method": "r²SCAN+rVV10", "program": "dft", "energy_above_hull_meV_per_atom": 116, "band_gap_eV": 5.67, "magnetic_order": "none"}, "notes_on_the_results": {"notes": ["Spin–orbit coupling doesn't change the gap in r²SCAN on this structure, and so is taken not to change HSE06's.", "The remaining notes are on the crystal's structure and ground state.", "The crystal's relaxation moved far from the starting structure.", "Its volume ends 10% smaller and its cell's a ends 10% shorter than in the measured structure from which it began. The calculation leaves out thermal and zero-point expansion.", "Another structure of this formula, a measured one (COD 4501605) in space group Pna2_1, made of separate C₃H₇O₂N molecules whose atoms are bonded differently, lies 41 meV per atom below the crystal."]}, "run_times": {"this_property": ["HSE06 single point with band energies (52 atoms, 3×3×3 k-mesh, bands at 8 k-points): 51 s on 16 vCPUs (Intel Xeon).", "r²SCAN single point (52 atoms, 24 k-points): 25 s on 4 vCPUs (Intel Xeon).", "r²SCAN single point (52 atoms, 96 k-points): 10 s on 16 vCPUs (AMD EPYC).", "r²SCAN single point with band energies, 2 runs (52 atoms, 24 k-points): 8 s (bands at 4 k-points) and 23 s (bands at 58 k-points) on 16 vCPUs.", "r²SCAN+SOC single point with band energies (52 atoms, 24 k-points, with a search for the band edges over many further k-points): 4.4 min on 16 vCPUs (Intel Xeon).", "Together these used 96 vCPU-minutes.", "Of these, the runs added for a study of the band edges with spin–orbit coupling (methods run: r²SCAN, r²SCAN+SOC) used 83 vCPU-minutes.", "A calculation may also rest on runs that weren't added for it."]}}